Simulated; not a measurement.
{"conductor": "PtAl (B20)", "space_group": "P2_13 (198)", "shape": "a free-standing wire along [110]", "atoms_in_the_bare_cut's_repeat": "Al7Pt7", "nominal_diameter_nm_at_r²SCAN's_lattice": 0.61, "series": ["The wires of PtAl (B20) along [110]"], "about": "The ballistic conductance counts the channels that are open along the current, with the atoms at rest. It's the most that this perfect periodic structure could pass, with ideal contacts, and isn't a resistivity: a real line conducts far less once it's longer than a mean free path, and roughness can scatter its surface's states most.", "method": "Plane-wave PAW DFT in VASP, in r²SCAN, PBEsol, RPBE and PBEsol+SOC, at 450 eV, with the datasets Al and Pt, about 11 Å of vacuum and no dipole correction. The structure is r²SCAN's, and in PBEsol and RPBE it's scaled evenly to that method's own bulk volume, without being relaxed again. PBEsol+SOC adds spin–orbit coupling to PBEsol's converged potential, without further self-consistency. The self-consistent run, which gives the work function, has a Gaussian smearing of 0.06 eV, and k-points that span 60 Å or more. In its fixed potential we took the bands and their slopes at 40 k-points in r²SCAN, on a mesh that is 5 times as fine near the Fermi level. Our own script then continued each level linearly across its cell of that mesh, found the chemical potential at 300 K, and averaged the number of open channels over the electrons' energies. The bulk's values are calculated likewise, along the same direction. The nominal diameter and cross-section are those of a cylinder that holds the conductor's atoms at the bulk's mean volume for an atom. The excess energy is at 0 K, over as much of the bulk crystal as its atoms make. 1 fΩ m² is 10⁻¹⁵ Ω m², and one quantum is 77.5 µS.", "structure_found_by": "Of the round cuts of about this diameter through the crystal, we took the one that breaks the fewest bonds for its girth and keeps near the formula, by a count of bonds and not by DFT. It keeps r²SCAN's bulk lattice along its axis, in the shortest repeat. PBEsol relaxed all its atoms, both as cut and from a shaken start with no symmetry. The shaken one ended no lower, to within 6 meV, so r²SCAN then relaxed the other. Longer repeats and other packings weren't searched, so it needn't be the lowest form, and a real wire might reconstruct or break up. r²SCAN's relaxation has 0.1 eV of smearing, and k-points that span 40 Å or more. With those it also tried a start with parallel moments and one with mixed signs. No moment of 0.1 μB stayed that lowers the cell by 3 meV, so the final runs start with no spin. r²SCAN was also searched again with its final run's settings, from parallel and mixed moments, and the lowest settled state is taken if it's over 3 meV lower, in that method alone and with no further relaxation.", "tests": "Our sums gave free electrons' exact conductance within 1% in one, two and three dimensions, but they can miscount at a node or a small gap, usually upwards, unless the mesh there is very fine. Several metals' bulk conductances are within about 1% of those that a second code, our DFT code, gave by another method, and CoSi's and CuAl2's within 3%. A finer mesh moved most tested bulks' by at most about 1%. In six wires, of Cu, Ru, Mo, NiAl, CoSi and NbAs, a cutoff of 600 eV, 5 Å more vacuum or denser k-points in the self-consistent run moved r²SCAN's conductance by at most 1.3%, its excess energy by 0.2% and its work function by 0.09 eV (2%). Two other settings matter more. ", "lab_check": "The conductance hasn't been checked against measurements. The work functions missed our check, on 24 clean faces of ten elements, in films of 1.5 nm or more, against Derry, Kern and Worth's recommended values (as arXiv:1902.07811 quotes them). On average r²SCAN's were 0.28 eV (5.9%) off, PBEsol's 0.20 eV (4.2%) and RPBE's 0.41 eV (8.7%), mostly too low, where our mark was 5%. Their changes between faces were 38 to 43% off, against a mark of 35%, though about 89% had the right sign.", "doubts": ["Some of these results are doubtful; see the notes after them."], "results": {"r²SCAN": {"ballistic_conductance_along": {"[110]": {"in_quanta_of_2e2_over_h": 2.36, "per_area_of_the_cross_section_per_fOhm_m2": 0.621, "the_bulk's_per_fOhm_m2": 0.196, "over_the_bulk's": 3.17, "quanta_with_the_chemical_potential_shifted_by_eV": {"-0.2": 2.81, "-0.1": 1.82, "+0.1": 1.39, "+0.2": 3.06}, "conductivity_over_the_bulk's_if_all_states_had_one_lifetime": 2.87}}, "density_of_states_at_the_chemical_potential_per_eV_and_atom_of_the_conductor": 0.462, "the_bulk's_density_of_states": 0.136, "work_function_eV": 4.57, "excess_energy_eV_per_atom": 1.12, "excess_energy_per_nominal_surface_J_m2": 1.89}, "PBEsol": {"lengths_scaled_by": 0.9981, "ballistic_conductance_along": {"[110]": {"in_quanta_of_2e2_over_h": 2.41, "per_area_of_the_cross_section_per_fOhm_m2": 0.636, "the_bulk's_per_fOhm_m2": 0.203, "over_the_bulk's": 3.14, "quanta_with_the_chemical_potential_shifted_by_eV": {"-0.2": 2.7, "-0.1": 2.13, "+0.1": 1.7, "+0.2": 3.47}, "conductivity_over_the_bulk's_if_all_states_had_one_lifetime": 2.86}}, "density_of_states_at_the_chemical_potential_per_eV_and_atom_of_the_conductor": 0.512, "the_bulk's_density_of_states": 0.149, "work_function_eV": 4.63, "excess_energy_eV_per_atom": 1.194, "excess_energy_per_nominal_surface_J_m2": 2.03}, "RPBE": {"lengths_scaled_by": 1.0133, "ballistic_conductance_along": {"[110]": {"in_quanta_of_2e2_over_h": 2.45, "per_area_of_the_cross_section_per_fOhm_m2": 0.628, "the_bulk's_per_fOhm_m2": 0.226, "over_the_bulk's": 2.78, "quanta_with_the_chemical_potential_shifted_by_eV": {"-0.2": 2.63, "-0.1": 2.18, "+0.1": 1.45, "+0.2": 3.31}, "conductivity_over_the_bulk's_if_all_states_had_one_lifetime": 2.76}}, "density_of_states_at_the_chemical_potential_per_eV_and_atom_of_the_conductor": 0.486, "the_bulk's_density_of_states": 0.185, "work_function_eV": 4.45, "excess_energy_eV_per_atom": 0.907, "excess_energy_per_nominal_surface_J_m2": 1.49}, "PBEsol+SOC": {"lengths_scaled_by": 0.9981, "ballistic_conductance_along": {"[110]": {"in_quanta_of_2e2_over_h": 2.04, "per_area_of_the_cross_section_per_fOhm_m2": 0.54, "the_bulk's_per_fOhm_m2": 0.199, "over_the_bulk's": 2.71, "quanta_with_the_chemical_potential_shifted_by_eV": {"-0.2": 2.65, "-0.1": 2.24, "+0.1": 2.37, "+0.2": 3.04}, "conductivity_over_the_bulk's_if_all_states_had_one_lifetime": 2.69}}, "density_of_states_at_the_chemical_potential_per_eV_and_atom_of_the_conductor": 0.418, "the_bulk's_density_of_states": 0.167}}, "agreement_on_the_conductance_per_area": {"[110]": {"range_across_methods_as_percent_of_their_mean": 16, "it_is": "above the bulk's in every method"}}, "inside_the_wire": {"about": "In r²SCAN. The shares of the conductance along [110] weigh each state by its projections on the atoms' spheres, which favour d orbitals.", "a_bond_joins_atoms_of_the_ideal_cut_within_A": 3.12, "percent_of_the_bulk's_bonds_lost": 43, "mean_change_in_a_bond's_length_percent": 3.4, "widest_distance_across_between_nuclei_A": 4.5, "percent_of_atoms_that_lost_a_bond": 100, "percent_of_the_conductance_on_those": 100}, "structure_in_r²SCAN": {"repeat_A": [[6.8977, 0.0, 0.0]], "currents'_directions": {"[110]": [1.0, 0.0, 0.0]}, "atoms_A": [["Al", 2.035, 3.459, 6.006], ["Pt", 5.5, 4.986, 8.967], ["Al", 4.763, 4.124, 5.466], ["Pt", 1.444, 4.291, 9.326], ["Pt", 4.189, 2.13, 6.693], ["Pt", 0.035, 5.347, 5.571], ["Al", 6.342, 2.905, 7.972], ["Al", 3.197, 5.841, 8.707], ["Al", 3.615, 3.192, 8.779], ["Pt", 2.876, 5.754, 6.24], ["Pt", 1.675, 1.939, 7.817], ["Al", 5.179, 6.349, 6.906], ["Al", 0.739, 5.929, 7.761], ["Pt", -0.195, 2.553, 5.634]]}, "notes_on_the_results": {"doubts": ["An atom moved by 1.5 Å from the ideal cut, so this has partly rebuilt itself, and may no longer have the named faces or the crystal's packing."]}, "run_times": ["r²SCAN relaxation of a bulk crystal, in VASP, 2 runs (8 atoms): 48 to 188 s each on 16 vCPUs (AMD EPYC).", "r²SCAN bands of a bulk crystal, in VASP (8 atoms): 1,477 s on 32 vCPUs (AMD EPYC).", "PBEsol relaxation of a bulk crystal, in VASP, 2 runs (8 atoms): 23 to 57 s each on 16 vCPUs (AMD EPYC, Intel Xeon).", "PBEsol bands of a bulk crystal, in VASP (8 atoms): 867 s on 32 vCPUs (Intel Xeon).", "RPBE relaxation of a bulk crystal, in VASP, 2 runs (8 atoms): 16 to 48 s each on 16 vCPUs (Intel Xeon).", "RPBE bands of a bulk crystal, in VASP (8 atoms): 452 s on 32 vCPUs (AMD EPYC).", "PBEsol bands with spin–orbit coupling of a bulk crystal, in VASP (8 atoms): 1,218 s on 32 vCPUs (Intel Xeon).", "PBEsol relaxation of a wire, in VASP, which ended unfinished, 4 runs (14 atoms): 333 to 482 s each on 32 vCPUs (AMD EPYC, Intel Xeon).", "PBEsol relaxation of a wire, in VASP, 2 runs (14 atoms): 265 to 314 s each on 32 vCPUs (AMD EPYC, Intel Xeon).", "r²SCAN relaxation of a wire, in VASP (14 atoms): 137 s on 32 vCPUs (AMD EPYC).", "r²SCAN single point of a wire, in VASP, 4 runs (14 atoms): 113 to 554 s each on 32 vCPUs (AMD EPYC, Intel Xeon).", "r²SCAN bands of a wire, in VASP (14 atoms): 437 s on 32 vCPUs (AMD EPYC).", "r²SCAN single point of a bulk crystal, in VASP (8 atoms): 697 s on 16 vCPUs (AMD EPYC).", "PBEsol bands of a wire, in VASP (14 atoms): 333 s on 32 vCPUs (AMD EPYC).", "PBEsol single point of a bulk crystal, in VASP (8 atoms): 498 s on 16 vCPUs (Intel Xeon).", "RPBE bands of a wire, in VASP (14 atoms): 462 s on 32 vCPUs (AMD EPYC).", "RPBE single point of a bulk crystal, in VASP (8 atoms): 300 s on 16 vCPUs (AMD EPYC).", "PBEsol bands with spin–orbit coupling of a wire, in VASP (14 atoms): 899 s on 32 vCPUs (AMD EPYC)."]}